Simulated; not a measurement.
{"formula": "Zr2Al", "space_group": "Cmcm", "property": "electric field gradients and quadrupole couplings", "method": {"name": "r²SCAN", "program": "dft", "known_error": "In our tests on 74 crystals, 83 quadrupole couplings of various elements lay typically 10% from the measured ones, and within 25% four times in five, though small ones can be far off."}, "notes": ["The gradients are for atoms at rest. Vzz is the tensor's principal value of largest size. A coupling is the size of eQVzz/h, for the isotope's tabulated quadrupole moment Q (Stone, IAEA, INDC(NDS)-0833, 2021). A site's number counts its element's sites in the structure's order."], "caution": "Some of these results are doubtful; see the notes after them.", "structure": {"cell": {"a": 4.098, "b": 13.811, "c": 4.382}, "sites": [["Zr", "4c", 0, 0.0781, 0.25], ["Zr", "4c", 0, 0.7564, 0.25], ["Al", "4c", 0, 0.4132, 0.25]], "relaxed_in": "r²SCAN", "starting_structure": "a calculated one from the Alexandria database"}, "values": {"sites": {"Zr1": {"Vzz_1e21_V_per_m2": -2.34, "asymmetry": 0.24, "isotope": "91Zr", "quadrupole_coupling_size_MHz": 9.95, "highest_NQR_line_MHz": 2.95}, "Zr2": {"Vzz_1e21_V_per_m2": -4.05, "asymmetry": 0.41, "isotope": "91Zr", "quadrupole_coupling_size_MHz": 17.2, "highest_NQR_line_MHz": 5.01}, "Al": {"Vzz_1e21_V_per_m2": -1.5, "asymmetry": 0.5, "Vzz_axis": "along a", "isotope": "27Al", "quadrupole_coupling_size_MHz": 5.31, "highest_NQR_line_MHz": 1.52}}}, "ground_state": {"method": "r²SCAN", "program": "dft", "energy_above_hull_meV_per_atom": 63, "magnetic_order": "none"}, "notes_on_the_results": {"notes": ["By Löwdin's projections, Al's p orbital along the axis of Vzz holds 0.88 electrons, and the two across it 0.80 each on average. These counts move charge from anions to cations, so they compare only between sites with like neighbours, and to about 0.03 electron. In our tests an imbalance of under 0.2 electron followed the gradient poorly.", "At Zr1 and Zr2, a coarser mesh of k-points may change the gradient by up to a quarter, or by 0.04 × 10²¹ V/m² where it is small.", "The remaining notes are on the crystal's structure and ground state.", "Another structure of this formula, one from the Materials Project in space group P6_3/mmc, lies 52 meV per atom below the crystal."]}, "run_times": {"this_property": ["r²SCAN single point with electric field gradients, 2 runs (6 atoms): 6 s (3,234 k-points) and 9 s (1,728 k-points) on 16 vCPUs.", "r²SCAN single point (6 atoms, 672 k-points): 22 s on 4 vCPUs (Intel Xeon).", "Together these used 5.5 vCPU-minutes."]}}